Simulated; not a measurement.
{"material": "Co(0001) on KCl(110) (rock salt structure)", "family": "metal films on oxides and halides", "design": {"metal": "Co(0001)", "substrate": "KCl(110)"}, "interface": "Co(0001) on KCl(110) (rock salt structure)", "metal_structure": "hcp", "model": "A clean film on a clean face, at 0 K. It is strained to a common cell with at least six of its atoms to a layer, and never to a smaller one or a multiple of that, even where the two lattices match, so it usually meets the face at many different sites. The work of adhesion is the work to part them, or twice the metal's surface energy if that is less. The contact angle follows from it by the Young–Dupré equation.", "method": "r²SCAN+rVV10 with PAW at 450 eV, in the DFT code. The learned potential PET-MAD searched for the face's reconstruction and the film's placing, and DFT relaxed the lowest that it found, with the ceramic's lower half held and the film's outer layers rigid. There is no dipole correction. Each material's crystal and surface energy, and an insulator's band edges, were calculated once beforehand, and aren't among this design's timed runs.", "check_against_measurements": {"summary": "The work of adhesion was compared with published wetting, mostly read at second hand (Harding 1970, Ogino 1973, Li 1992, Gladkikh 2015, and others). Nearly all is of liquid drops, whose works were divided by 0.78, the median ratio of the liquids' measured tensions to the calculated surface energies. On 46 pairs, changes were 0.73 J/m² off, against 0.84 for predicting none, but changes of substrate alone were no better than predicting none, and Fe, Co and Ni on silica came out about 1 J/m² too low. So the least change is supported only for a change of metal. A single contact angle, fitted to all pairs, does better, at 0.60. Pairs that reacted in the laboratory were left out, though some are allowed here, such as Ti on MgO. The angle was not scored, and the height and the barrier are unchecked. Three pairs that were found later, on Y₂O₃ and BaTiO₃, were missed by 0.4 to 0.6 J/m², and leave those figures nearly as they are. Only 16 of the listed crystals were compared, so the rest are unchecked, as are films of Sb, Bi and compounds.", "properties": {"work of adhesion": {"bar": "missed, with an error in a change of 0.73 J/m² where at most 0.45 was allowed, and 73% of signs right where 80% were needed", "least_change_taken_as_resolved": "0.8 J/m²"}}, "failed": {"a work of adhesion's change between two substrates": "an error in a change of 0.68 J/m², against a bar of 0.45 and 0.60 for predicting no change"}}, "warnings": ["The pair was screened for reactions by a potential with no spin, which can miss this metal's."], "work_of_adhesion_J_per_m2": 0.51, "work_to_part_J_per_m2": 0.51, "work_to_part_before_sides_relax_J_per_m2": 0.58, "work_to_part_by_PET_MAD_J_per_m2": 0.48, "given_back_as_sides_relax_J_per_m2": {"film": 0.05, "ceramic": 0.02}, "contact_angle_degrees": 143, "metal_surface_energy_J_per_m2": 2.55, "ceramic_surface_energy_mean_of_both_faces_J_per_m2": 0.36, "first_layer_above_highest_ceramic_atom_angstrom": 2.62, "first_layer_to_nearest_ceramic_atom": {"Co–K": {"least_angstrom": 3.0, "mean_angstrom": 3.71, "film_atoms": 10, "film_atoms_near_the_least": 3, "near_means_within_angstrom": 0.35}, "Co–Cl": {"least_angstrom": 2.54, "mean_angstrom": 3.51, "film_atoms": 10, "film_atoms_near_the_least": 2, "near_means_within_angstrom": 0.35}}, "in_the_top_angstrom_of_a_cell_of_the_bare_face": "1 Cl and 1 K", "area_angstrom2": 55.0, "film_principal_strains": [0.0328, 0.012], "angle_as_laid_between_film_shortest_in_plane_bond_and_face_shortest_repeat_degrees": 29.5, "k_mesh": [6, 2, 1], "electron_barrier_with_HSE06_edges_eV": 2.48, "ceramic_HSE06_gap_on_its_mesh_eV": 6.6, "barrier_range_over_the_middle_atoms_eV": 0.57, "barrier_definition": "The bulk's HSE06 conduction edge, lined up on the electrostatic potential at the slab's middle atoms, less the slab's r²SCAN+rVV10 Fermi level. The range is the span of those atoms' line-ups. That span is between single sites of a thin, relaxed slab, and isn't the mean's error. In 173 test designs the innermost atoms alone moved the mean by at most about 0.25 eV.", "bulk_HSE06_and_r2SCAN_edges_seconds_on_16_CPUs": 6, "structure_relaxed_by_PET_MAD": {"cell_angstrom": [[4.409, 0.0, 0.0], [0.0, 12.47, 0.0], [0.0, 0.0, 26.04]], "elements": ["K", "K", "Cl", "Cl", "K", "K", "Cl", "Cl", "K", "K", "Cl", "Cl", "K", "K", "Cl", "Cl", "Co", "Co", "Co", "Co", "Co", "Co", "Co", "Co", "Co", "Co", "Co", "Co", "Co", "Co", "Co", "Co", "Co", "Co", "Co", "Co", "Co", "Co", "Co", "Co", "Co", "Co", "Co", "Co", "Co", "Co", "Co", "Co", "Co", "Co", "Co", "Co", "Co", "Co", "Co", "Co"], "positions_angstrom": [[2.203, 3.114, 5.544], [2.203, 9.35, 5.544], [2.207, 12.466, 5.5], [2.207, 6.231, 5.5], [0.0, 0.0, 7.645], [0.0, 6.235, 7.645], [0.0, 3.118, 7.645], [0.0, 9.353, 7.645], [2.197, 3.14, 9.997], [2.196, 9.343, 9.997], [2.196, 0.005, 9.854], [2.208, 6.241, 9.814], [-0.009, 0.003, 11.97], [0.011, 6.247, 11.92], [4.388, 3.25, 12.33], [4.385, 9.251, 12.323], [4.361, 1.243, 14.83], [6.565, 0.031, 14.787], [4.362, 3.737, 14.622], [6.549, 2.465, 14.772], [4.334, 6.267, 14.843], [6.563, 5.057, 14.766], [4.363, 8.792, 14.622], [6.561, 7.477, 14.766], [4.361, 11.288, 14.831], [6.551, 10.066, 14.77], [5.106, 2.558, 16.618], [7.294, 1.286, 16.644], [5.099, 4.971, 16.6], [7.349, 3.772, 16.589], [5.1, 7.562, 16.6], [7.258, 6.267, 16.636], [5.106, 9.975, 16.617], [7.35, 8.762, 16.59], [5.118, 0.032, 16.649], [7.292, 11.247, 16.644], [4.36, 1.28, 18.537], [6.565, 0.034, 18.537], [4.36, 3.775, 18.537], [6.565, 2.528, 18.537], [4.36, 6.269, 18.537], [6.565, 5.022, 18.537], [4.36, 8.763, 18.537], [6.565, 7.516, 18.537], [4.36, 11.257, 18.537], [6.565, 10.01, 18.537], [5.095, 2.528, 20.54], [7.3, 1.28, 20.54], [5.095, 5.022, 20.54], [7.3, 3.775, 20.54], [5.095, 7.516, 20.54], [7.3, 6.269, 20.54], [5.095, 10.01, 20.54], [7.3, 8.763, 20.54], [5.095, 0.034, 20.54], [7.3, 11.257, 20.54]]}, "structure_relaxed_by_DFT": {"cell_angstrom": [[4.409, 0.0, 0.0], [0.0, 12.47, 0.0], [0.0, 0.0, 26.04]], "elements": ["K", "K", "Cl", "Cl", "K", "K", "Cl", "Cl", "K", "K", "Cl", "Cl", "K", "K", "Cl", "Cl", "Co", "Co", "Co", "Co", "Co", "Co", "Co", "Co", "Co", "Co", "Co", "Co", "Co", "Co", "Co", "Co", "Co", "Co", "Co", "Co", "Co", "Co", "Co", "Co", "Co", "Co", "Co", "Co", "Co", "Co", "Co", "Co", "Co", "Co", "Co", "Co", "Co", "Co", "Co", "Co"], "positions_angstrom": [[2.203, 3.114, 5.544], [2.203, 9.35, 5.544], [2.207, 12.466, 5.5], [2.207, 6.231, 5.5], [0.0, 0.0, 7.645], [0.0, 6.235, 7.645], [0.0, 3.118, 7.645], [0.0, 9.353, 7.645], [2.203, 3.133, 9.91], [2.203, 9.351, 9.906], [2.2, 0.007, 9.808], [2.202, 6.241, 9.809], [-0.007, 0.007, 11.84], [-0.005, 6.248, 11.854], [4.405, 3.166, 12.149], [4.404, 9.326, 12.139], [4.368, 1.275, 14.811], [6.571, 0.037, 14.802], [4.377, 3.767, 14.62], [6.588, 2.516, 14.775], [4.361, 6.272, 14.851], [6.57, 5.048, 14.795], [4.378, 8.778, 14.618], [6.57, 7.498, 14.794], [4.368, 11.272, 14.816], [6.588, 10.031, 14.775], [5.141, 2.558, 16.644], [7.326, 1.292, 16.691], [5.125, 5.004, 16.678], [7.372, 3.776, 16.636], [5.125, 7.543, 16.677], [7.321, 6.274, 16.709], [5.14, 9.988, 16.645], [7.372, 8.77, 16.635], [5.126, 0.039, 16.699], [7.326, 11.255, 16.693], [4.359, 1.286, 18.7], [6.564, 0.039, 18.7], [4.359, 3.78, 18.7], [6.564, 2.533, 18.7], [4.359, 6.274, 18.7], [6.564, 5.027, 18.7], [4.359, 8.768, 18.7], [6.564, 7.521, 18.7], [4.359, 11.262, 18.7], [6.564, 10.015, 18.7], [5.094, 2.533, 20.704], [7.299, 1.286, 20.704], [5.094, 5.027, 20.704], [7.299, 3.78, 20.704], [5.094, 7.521, 20.704], [7.299, 6.274, 20.704], [5.094, 10.015, 20.704], [7.299, 8.768, 20.704], [5.094, 0.039, 20.704], [7.299, 11.262, 20.704]]}, "run_times": ["search of a film's placings with PET-MAD (56 atoms): 37 s on 16 vCPUs (AMD EPYC).", "r²SCAN+rVV10 relaxation of a slab, 5 runs (16 to 56 atoms): 15 to 383 s each on 16 vCPUs (AMD EPYC, Intel Xeon).", "r²SCAN+rVV10 levels of a slab (56 atoms): 93 s on 16 vCPUs (Intel Xeon)."]}